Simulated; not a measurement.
{"formula": "La2Zn3", "space_group": "Fdd2", "property": "Bader charges", "method": {"name": "r²SCAN, with Bader's analysis of the density", "program": "our DFT code", "known_error": "In our tests on over 100 crystals, our DFT code's and VASP's mean charges of an element differed by 0.01 e in the median, and by about 0.3 e at most, in perchlorates, where our DFT code's match a calculation with all the electrons."}, "notes": ["Sites are numbered by element in the order of the structure's list, and are given only where an element's atoms differ by 0.05 e or more.", "A Bader charge is not an oxidation state: in a salt it's usually smaller, and in an alloy it also counts how the atoms share the space.", "Our own script averages the atoms' charges, and gives any maximum of the density on a bond between two like atoms of a non-metal or metalloid to those atoms.", "Electrons between the atoms, as in an electride, count as an atom's unless the density has a maximum there."], "structure": {"cell": {"a": 9.842, "b": 16.201, "c": 5.961}, "sites": [["La", "16b", 0.085, 0.2031, 0], ["Zn", "8a", 0, 0, 0.2329], ["Zn", "16b", 0.083, 0.1252, 0.4922]], "relaxed_in": "r²SCAN", "starting_structure": "a calculated one from the Alexandria database"}, "values": {"mean_charges_e": {"La": 1.14, "Zn": -0.76}, "charges_of_unlike_sites_e": {"Zn1": -0.69, "Zn2": -0.79}, "mean_basin_volumes_Å3": {"La": 25.9, "Zn": 22.4}}, "ground_state": {"method": "r²SCAN", "program": "our DFT code", "energy_above_hull_meV_per_atom": 67, "magnetic_order": "none"}, "notes_on_the_results": {"notes": ["The remaining notes are on the crystal's structure and ground state.", "Another structure of this formula, one from Alexandria in space group Cmcm, lies 33 meV per atom below the crystal."]}, "run_times": {"this_property": ["Our DFT code, r²SCAN single point with Bader charges (10 atoms, 384 k-points): 2.1 min on 4 vCPUs (Intel Xeon)."]}}